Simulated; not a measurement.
{"formula": "KAgO", "space_group": "I4/mmm", "property": "lattice thermal conductivity", "of": {"temperature_K": 300}, "method": {"name": "the phonons' Boltzmann equation with three-phonon, four-phonon and isotope scattering, and wave-like tunnelling between branches, on forces from r²SCAN", "program": "The DFT code, phono3py 4.13 and FourPhonon 1.3, with our own scripts for the force constants", "known_error": "In our test of r²SCAN near 300 K on 44 crystals that are bonded in three dimensions, it lay typically 13% above single crystals' measured values and 50% above polycrystals', and one in ten was off by a factor of 2."}, "notes": ["The conductivity is a mean over directions, for the perfect lattice as it is at 0 K, whether or not that survives to this temperature.", "The force constants were fitted to the forces in 76 randomly displaced supercells, with Born charges found by perturbation theory with r²SCAN.", "The strongest bonds set the cubic forces' share, which says little of a loosely held atom.", "The carriers' medians are weighted by the heat that each mode carries, and that of the free path needn't be the product of the other two. These medians follow whichever modes still carry the heat, so more scattering can raise them.", "Branches are counted from the lowest at each wavevector.", "The phonons' mesh has 550 wavevectors, and a listed mode's share of the heat is that of all its equivalent wavevectors together. The modes nearest Γ also stand for the longer waves that the mesh misses, so their shares, and those of the lowest frequencies, depend on the mesh.", "Tunnelling between branches is in the conductivity, and is left out of the shares of the heat and of the medians.", "Wavevectors q are in the reciprocal axes of the conventional cell.", "The remaining notes are on the crystal's structure and ground state.", "r²SCAN puts Cu's and Ag's filled d levels too high, so such a compound's gap is typically 0.8 to 1.5 eV too narrow, and can close."], "structure": {"cell": {"a": 9.837, "c": 5.447}, "sites": [["K", "8i", 0.3213, 0, 0], ["Ag", "8h", 0.3513, 0.3513, 0], ["O", "8j", 0.2049, 0.5, 0]], "relaxed_in": "r²SCAN", "starting_structure": "a measured one from the Crystallography Open Database"}, "values": {"conductivity_W_per_m_K": 2.6, "conductivity_by_axis_W_per_m_K": {"a": 2.6, "b": 2.6, "c": 2.6}, "isotopically_pure_conductivity_W_per_m_K": 2.7, "conductivity_in_100_nm_grains_W_per_m_K": 1.8, "conductivity_by_axis_within_one_100_nm_grain_W_per_m_K": {"a": 1.9, "b": 1.9, "c": 1.7}, "frequency_below_which_heat_is_carried_in_100_nm_grains_cm-1": {"50%": 44, "90%": 116}, "percent_of_heat_by_the_lowest_three_branches_in_100_nm_grains": 63, "lattice_thermal_diffusivity_mm2_per_s": 1.6, "isochoric_heat_capacity_MJ_per_m3_K": 1.69, "heat_carriers": {"median_free_path_nm": 25, "median_speed_km_per_s": 1.5, "median_lifetime_ps": 14, "percent_of_heat_capacity_that_carries_half_the_heat": 1.4}, "frequency_below_which_heat_is_carried_cm-1": {"50%": 36, "90%": 95}, "percent_of_heat_by_frequency_cm-1": {"0 to 20": 20, "20 to 40": 36, "40 to 60": 22, "60 to 80": 7, "80 to 100": 5, "100 to 120": 3, "120 to 140": 2, "over 140": 4}, "percent_of_heat_by_branch": {"1": 30, "2": 23, "3": 20, "4": 5, "5": 2, "6": 3, "7 to 36": 17}, "modes_that_carry_the_most_heat": [{"branch": 1, "at": "q = (1/5, 0, 0)", "equivalent_wavevectors": 4, "frequency_cm-1": 10, "speed_km_per_s": 1.5, "lifetime_ps": 240, "percent_of_heat": 4.9}, {"branch": 3, "at": "q = (1/5, 0, 1/11)", "equivalent_wavevectors": 8, "frequency_cm-1": 29, "speed_km_per_s": 3.2, "lifetime_ps": 26, "percent_of_heat": 3.9}, {"branch": 3, "at": "q = (1/5, 0, 0)", "equivalent_wavevectors": 4, "frequency_cm-1": 25, "speed_km_per_s": 3.6, "lifetime_ps": 33, "percent_of_heat": 3.8}, {"branch": 1, "at": "q = (0, 0, 1/11)", "equivalent_wavevectors": 2, "frequency_cm-1": 8, "speed_km_per_s": 1.4, "lifetime_ps": 410, "percent_of_heat": 2.9}, {"branch": 2, "at": "q = (0, 0, 1/11)", "equivalent_wavevectors": 2, "frequency_cm-1": 8, "speed_km_per_s": 1.4, "lifetime_ps": 410, "percent_of_heat": 2.9}, {"branch": 2, "at": "q = (1/5, 0, 1/11)", "equivalent_wavevectors": 8, "frequency_cm-1": 20, "speed_km_per_s": 2.3, "lifetime_ps": 38, "percent_of_heat": 2.8}, {"branch": 3, "at": "q = (0, 0, 1/11)", "equivalent_wavevectors": 2, "frequency_cm-1": 21, "speed_km_per_s": 3.6, "lifetime_ps": 48, "percent_of_heat": 2.2}, {"branch": 2, "at": "q = (1/5, 1/5, 1/11)", "equivalent_wavevectors": 8, "frequency_cm-1": 23, "speed_km_per_s": 2.6, "lifetime_ps": 25, "percent_of_heat": 2.1}], "heat_capacity_weighted_anharmonic_linewidth_percent_of_frequency": 2.3, "cubic_forces_at_classical_thermal_displacements_percent_of_harmonic": 24, "four_phonon_percent_of_heat_carrying_phonons_scattering": 9, "tunnelling_percent_of_conductivity": 6}, "ground_state": {"method": "r²SCAN", "program": "dft", "energy_above_hull_meV_per_atom": 0, "magnetic_order": "none"}, "notes_on_the_results": {"notes": ["The conductivity would be 11% higher without four-phonon scattering, and unchanged in the relaxation-time approximation.", "Our own correction for the longest sound waves, which phono3py's mesh samples poorly, gives 12% of the conductivity.", "The grains' walls are taken to scatter every phonon. The conductivity in grains includes 0.16 W/(m K) of tunnelling, which was calculated again with the walls' scattering added to the modes' widths. The values by axis within one grain include tunnelling.", "Tunnelling isn't calculated again for the mean values without four-phonon scattering and with one isotope of each element, but is held at 0.16 W/(m K).", "By the fitted force constants, the lowest optical mode at Γ is 47 cm⁻¹, moving the atoms mostly along c, with 78% of its kinetic energy on Ag and 13% on K; and the lowest mode of the waves that double the cell, at q = (1/2, 1/2, 0), is 29 cm⁻¹, moving the atoms mostly along c, with 58% of its kinetic energy on Ag, 29% on K and 14% on O. Under 40 cm⁻¹ the fit can be off by tens of cm⁻¹, and can hide a weak instability. A mode can be low because its atoms are heavy, so these shares needn't show which atom is held most loosely.", "A separate calculation of its harmonic spectrum, by frozen waves, found no imaginary mode at its own wavevectors."]}, "run_times": {"this_property": ["Drawing of randomly displaced supercells: 1 s on 4 vCPUs (AMD EPYC).", "r²SCAN single point, 70 runs: from 8 s (48 atoms, 6 k-points) to 42 s (60 atoms, 2×2×2 k-mesh) on 16 vCPUs, summing to 19 min.", "r²SCAN single point, 10 runs (36 atoms): from 19 s (6 k-points) to 26 s (2×2×2 k-mesh) on 4 vCPUs (AMD EPYC), summing to 3.8 min.", "r²SCAN DFPT permittivity and Born charges with their ground state (12 atoms, 81 k-points, further k-points of its own for the field's response): 11 s on 16 vCPUs (AMD EPYC).", "phono3py and FourPhonon, phonon Boltzmann transport with three-phonon scattering and randomly sampled four-phonon processes, after a fit of force constants to given forces (12 atoms, 550 three-phonon q-points): 1.8 min on 16 vCPUs (AMD EPYC).", "Together these used 5.8 vCPU-hours."]}}